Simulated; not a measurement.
{"formula": "Rb3SmEr2S6", "space_group": "C2/m", "property": "refractive index and optical absorption", "method": {"name": "r²SCAN+rVV10 by independent particles, moved to HSE06's gap, without excitons, local fields, phonons or spin–orbit coupling", "program": "our DFT code", "known_error": "We have no test with 4f electrons held in the core, and in our tests on 54 other crystals with direct gaps over 1.2 eV, it missed the refractive index measured below the gap by 3% on average."}, "notes": ["The 4f electrons of Sm and Er are held in the core, so every transition from or to them is missing, and the real crystal can absorb light below these onsets.", "The onsets share the error of HSE06's gap. In our tests on six semiconductors with 4f electrons in the core, HSE06's gap was narrower than the measured one, mostly an edge of absorption, by 0.35 eV on average and by up to 0.6.", "Coordinates of k are in the reciprocal axes of the conventional cell.", "The remaining notes are on the crystal's structure and ground state.", "Sm and Er are calculated as trivalent, with their 4f electrons held in the core, so those moments and levels are left out. Their PAW files are pslibrary's, regenerated with an added f projector that was set by agreement with VASP.", "Sm's empty 4f level may really lie below the conduction band, and narrow the gap.", "The gap in r²SCAN+rVV10 is usually too narrow, unless a real 4f level lies inside it."], "structure": {"cell": {"a": 7.002, "b": 12.127, "c": 7.961, "beta": 107.06}, "sites": [["Rb", "2a", 0, 0, 0], ["Rb", "4g", 0, 0.3349, 0], ["Sm", "2d", 0, 0.5, 0.5], ["Er", "4h", 0, 0.1668, 0.5], ["S", "4i", 0.2234, 0, 0.6934], ["S", "8j", 0.2353, 0.3294, 0.694]], "relaxed_in": "r²SCAN+rVV10", "starting_structure": "a calculated one from the Alexandria database"}, "values": {"refractive_index_at_long_wavelengths": 2.15, "electronic_permittivity": 4.63, "refractive_index_at_589_nm": 2.25, "refractive_index_at_589_nm_by_polarisation": {"perpendicular to the ab plane": 2.17, "along b": 2.28, "along a": 2.28}, "birefringence_at_long_wavelengths": 0.088, "birefringence_at_589_nm": 0.11, "abbe_number": 16, "onset_of_direct_absorption_at_1_per_μm_eV": 3.84, "onset_above_band_gap_eV": 0.65, "onset_of_direct_absorption_at_10_per_μm_eV": 3.92, "direct_absorption_at_589_nm_per_μm": 0, "efficiency_of_an_ideal_solar_cell_0.5_μm_thick_by_direct_absorption_percent": 0.2}, "ground_state": {"method": "r²SCAN+rVV10", "program": "our DFT code", "energy_above_hull_meV_per_atom": 3, "magnetic_order_without_4f_moments": "none"}, "notes_on_the_results": {"notes": ["Every transition is moved up by 0.63 eV, which makes the least direct gap 3.59 eV, as in HSE06. The band gap in HSE06 is 3.19 eV, and without phonons nothing is absorbed between the two.", "The transition across r²SCAN+rVV10's least direct gap, at a point near k = (0.49, 0.35, −0.47), is weak: its Kane energy 2|p|²/m is 0.01 eV, as a mean over polarisations. The first transition at that point whose mean Kane energy is 1 eV or more lies 0.33 eV higher.", "The polarisations' onsets lie close together: their spread, from where one reaches 1 per μm to where all do, is 0.01 eV.", "Up to 11 eV, the mean ε₂, smoothed by 0.1 eV, has peaks of 6.8 at 4.6 eV, 7.5 at 7.1 eV and 3.4 at 10.1 eV.", "Sunlight (AM1.5G) offers 1.1 mA/cm² above the band gap of 3.19 eV, of which a film 500 nm thick on a mirror, with no reflection at its front, absorbs 0.1 by direct transitions. With only the radiative loss of a perfect absorber with that gap, a film's efficiency would be 0.2%. With so indirect a gap a real film also absorbs with a phonon's help, as silicon does, and could be far more efficient."]}, "run_times": {"this_property": ["Our DFT code, HSE06 single point with band energies (12 atoms, 30 k-points, bands at 5 k-points): 2.8 min on 16 vCPUs (Intel Xeon).", "Our DFT code, r²SCAN+rVV10 single point with independent-particle optics (12 atoms, 63 k-points, 122 bands, k·p interpolation between the k-points): 3.1 min on 4 vCPUs (Intel Xeon).", "Our DFT code, r²SCAN+rVV10 single point with independent-particle optics (12 atoms, 63 k-points, 1 k-point for the optics, 41 empty bands): 79 s on 4 vCPUs (Intel Xeon).", "Together these used 62 vCPU-minutes."]}}